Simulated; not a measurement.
{"formula": "SrSn(PO4)2", "space_group": "C2/c", "property": "lattice thermal conductivity", "of": {"temperature_K": 300}, "method": {"name": "the phonons' Boltzmann equation with three-phonon, four-phonon and isotope scattering, and wave-like tunnelling between branches, on forces from r²SCAN", "program": "The DFT code, phono3py 4.13 and FourPhonon 1.3, with our own scripts for the force constants", "known_error": "In our test of r²SCAN near 300 K on 44 crystals that are bonded in three dimensions, it lay typically 13% above single crystals' measured values and 50% above polycrystals', and one in ten was off by a factor of 2."}, "notes": ["The conductivity is a mean over directions, for the perfect lattice as it is at 0 K, whether or not that survives to this temperature.", "The force constants were fitted to the forces in 70 randomly displaced supercells, with Born charges found by perturbation theory with r²SCAN.", "The strongest bonds set the cubic forces' share, which says little of a loosely held atom.", "The carriers' medians are weighted by the heat that each mode carries, and that of the free path needn't be the product of the other two. These medians follow whichever modes still carry the heat, so more scattering can raise them.", "Branches are counted from the lowest at each wavevector.", "The phonons' mesh has 270 wavevectors, and a listed mode's share of the heat is that of all its equivalent wavevectors together. The modes nearest Γ also stand for the longer waves that the mesh misses, so their shares, and those of the lowest frequencies, depend on the mesh.", "Tunnelling between branches is in the conductivity, and is left out of the shares of the heat and of the medians.", "The grains' walls are taken to scatter every phonon. The values by axis within one grain have the bulk crystal's tunnelling.", "An element's sites are numbered in the order in which the structure lists them.", "Wavevectors q are in the reciprocal axes of the conventional cell.", "The values leave out spin–orbit coupling.", "The remaining notes are on the crystal's structure and ground state.", "The gap in r²SCAN is typically 20 to 30% too narrow, by our tests."], "structure": {"cell": {"a": 16.746, "b": 5.24, "c": 8.133, "beta": 115.98}, "sites": [["Sr", "4e", 0, 0.6796, 0.25], ["Sn", "4c", 0.25, 0.25, 0], ["P", "8f", 0.1416, 0.2383, 0.258], ["O", "8f", 0.0513, 0.2801, 0.1012], ["O", "8f", 0.1416, 0.0197, 0.8544], ["O", "8f", 0.1584, 0.459, 0.3983], ["O", "8f", 0.2209, 0.2297, 0.2127]], "relaxed_in": "r²SCAN", "starting_structure": "a measured one from the Crystallography Open Database"}, "values": {"conductivity_W_per_m_K": 2.9, "conductivity_by_axis_W_per_m_K": {"a": 2.1, "b": 3.9, "c": 2.6}, "principal_conductivities_W_per_m_K": [2.1, 2.8, 3.9], "isotopically_pure_conductivity_W_per_m_K": 2.9, "conductivity_in_100_nm_grains_W_per_m_K": 2.2, "conductivity_by_axis_within_one_100_nm_grain_W_per_m_K": {"a": 1.6, "b": 3.0, "c": 1.9}, "frequency_below_which_heat_is_carried_in_100_nm_grains_cm-1": {"50%": 66, "90%": 258}, "percent_of_heat_by_the_lowest_three_branches_in_100_nm_grains": 59, "lattice_thermal_diffusivity_mm2_per_s": 1.4, "isochoric_heat_capacity_MJ_per_m3_K": 2.06, "heat_carriers": {"median_free_path_nm": 26, "median_speed_km_per_s": 2.9, "median_lifetime_ps": 7.9, "percent_of_heat_capacity_that_carries_half_the_heat": 0.62}, "frequency_below_which_heat_is_carried_cm-1": {"50%": 55, "90%": 212}, "percent_of_heat_by_frequency_cm-1": {"0 to 50": 44, "50 to 100": 31, "100 to 150": 11, "150 to 200": 4, "200 to 250": 3, "250 to 300": 2, "300 to 350": 1, "over 350": 4}, "percent_of_heat_by_branch": {"1": 22, "2": 26, "3": 22, "4": 2, "5": 2, "6": 2, "7 to 72": 24}, "modes_that_carry_the_most_heat": [{"branch": 3, "at": "q = (0, 1/9, 0)", "equivalent_wavevectors": 2, "frequency_cm-1": 49, "speed_km_per_s": 6.5, "lifetime_ps": 15, "percent_of_heat": 4.0}, {"branch": 3, "at": "q = (1/3, 1/9, −1/5)", "equivalent_wavevectors": 4, "frequency_cm-1": 62, "speed_km_per_s": 5.6, "lifetime_ps": 10, "percent_of_heat": 3.7}, {"branch": 3, "at": "q = (1/3, 0, −1/5)", "equivalent_wavevectors": 2, "frequency_cm-1": 42, "speed_km_per_s": 4.6, "lifetime_ps": 22, "percent_of_heat": 3.4}, {"branch": 3, "at": "q = (1/3, 0, 0)", "equivalent_wavevectors": 2, "frequency_cm-1": 39, "speed_km_per_s": 5.1, "lifetime_ps": 17, "percent_of_heat": 2.9}, {"branch": 2, "at": "q = (0, 0, 1/5)", "equivalent_wavevectors": 2, "frequency_cm-1": 32, "speed_km_per_s": 3.3, "lifetime_ps": 35, "percent_of_heat": 2.8}, {"branch": 2, "at": "q = (0, 1/9, 0)", "equivalent_wavevectors": 2, "frequency_cm-1": 29, "speed_km_per_s": 4.0, "lifetime_ps": 29, "percent_of_heat": 2.8}, {"branch": 2, "at": "q = (1/3, 1/9, 0)", "equivalent_wavevectors": 4, "frequency_cm-1": 34, "speed_km_per_s": 3.0, "lifetime_ps": 25, "percent_of_heat": 2.6}, {"branch": 1, "at": "q = (0, 0, 1/5)", "equivalent_wavevectors": 2, "frequency_cm-1": 27, "speed_km_per_s": 2.8, "lifetime_ps": 42, "percent_of_heat": 2.5}], "heat_capacity_weighted_anharmonic_linewidth_percent_of_frequency": 2.3, "cubic_forces_at_classical_thermal_displacements_percent_of_harmonic": 13, "four_phonon_percent_of_heat_carrying_phonons_scattering": 11, "tunnelling_percent_of_conductivity": 12}, "ground_state": {"method": "r²SCAN", "program": "dft", "energy_above_hull_meV_per_atom": 0, "magnetic_order": "none"}, "notes_on_the_results": {"notes": ["The direction of the lowest principal value lies 5° from a.", "The conductivity would be 12% higher without four-phonon scattering, and unchanged in the relaxation-time approximation.", "Our own correction for the longest sound waves, which phono3py's mesh samples poorly, gives 16% of the conductivity.", "Tunnelling isn't calculated again for the mean values without four-phonon scattering, with one isotope of each element and in grains, but is held at 0.34 W/(m K).", "By the fitted force constants, the lowest optical mode at Γ is 72 cm⁻¹, moving the atoms mostly along b, with 75% of its kinetic energy on Sr and 23% on O (10% on O3); and the lowest mode of the waves that double the cell, at the zone-boundary point q = (1, 0, 0), is 51 cm⁻¹, moving the atoms mostly along c, with 42% of its kinetic energy on Sn, 34% on O (12% on O2 and 11% on O4) and 16% on P.", "A separate calculation of its harmonic spectrum, by frozen waves, found no imaginary mode at its own wavevectors."]}, "run_times": {"this_property": ["Drawing of randomly displaced supercells: 3 s on 4 vCPUs (AMD EPYC).", "r²SCAN single point, 74 runs: from 9 s (96 atoms, 4 k-points) to 50 s (120 atoms, 6 k-points) on 16 vCPUs (AMD EPYC), summing to 20 min.", "r²SCAN DFPT permittivity and Born charges with their ground state (24 atoms, 36 k-points, further k-points of its own for the field's response): 10 s on 16 vCPUs (AMD EPYC).", "phono3py and FourPhonon, phonon Boltzmann transport with three-phonon scattering and randomly sampled four-phonon processes, after a fit of force constants to given forces (24 atoms, 270 three-phonon q-points): 6.6 min on 16 vCPUs (AMD EPYC).", "Together these used 7.1 vCPU-hours."]}}